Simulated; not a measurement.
{"formula": "KCN", "space_group": "Pmmn", "property": "relaxed structure and ground state", "method": {"name": "r²SCAN0", "program": "dft", "in_general": "The crystal is relaxed with density functional theory in a plane-wave PAW code, using r²SCAN0, a hybrid of r²SCAN with a quarter of exact exchange, with spin. DFT starts from a learned potential's guess (PET-MAD or PET-OMat) where that lies near the starting structure, and from the starting structure too where the guess goes far. A few collinear magnetic orders are tried wherever a moment survives, and the relaxation keeps the starting symmetry unless such an order lowers it. All this is at 0 K, for perfectly ordered crystals, without zero-point energy, spin–orbit coupling, a Hubbard U or long-range dispersion forces. Here r²SCAN relaxes each crystal first and searches its magnetic orders. r²SCAN0 then relaxes it again on a coarser k-mesh, and its energy is corrected to the usual mesh by the change that r²SCAN shows between the two. In HSE06, where we tested it, that leaves an error of about 2 meV per atom in an insulator, and up to 20 in a metal. Where both functionals give a crystal no moments and a gap of over 0.15 eV, and r²SCAN shows that the coarser mesh displaces its structure, that is corrected in the same way.", "caveats": ["At room temperature it is cubic, with its CN ions oriented at random. This is the ordered orthorhombic form that it takes when cold."]}, "values": {"volume_Å3_per_atom": 22.46, "density_g_per_cm3": 1.6, "formation_energy_eV_per_atom": -0.37, "band_gap_eV": 8.02, "least_direct_gap_eV": 8.26, "magnetic_order": "none"}, "structure": {"origin_choice": 2, "cell": {"a": 4.2, "b": 6.082, "c": 5.276}, "sites": [["K", "2a", 0.25, 0.25, 0.223], ["C", "2b", 0.25, 0.75, 0.359], ["N", "2b", 0.25, 0.75, 0.1391]], "relaxed_in": "r²SCAN0", "starting_structure": "a calculated one from the Materials Cloud three-dimensional crystals database, as copied in the data set Massive Atomic Diversity", "before_relaxation": {"space_group": "Pmmn", "origin_choice": 2, "cell": {"a": 4.145, "b": 6.061, "c": 5.267}, "sites": [["K", "2a", 0.25, 0.25, 0.2275], ["C", "2b", 0.25, 0.75, 0.3602], ["N", "2b", 0.25, 0.75, 0.1366]]}}, "notes_on_the_results": {"notes": ["Relaxed KCN: space group Pmmn, 6 atoms in the primitive cell, 22.46 Å³ per atom, 1.60 g/cm³", "Neighbours: K has 4 N (2 at 2.84 and 2 at 3.07 Å) and 4 C (2 at 3.04 and 2 at 3.12 Å) [2 more C at 3.72 Å]. C has 1 N at 1.16 Å and 4 K (2 at 3.04 and 2 at 3.12 Å). N has 1 C at 1.16 Å and 4 K (2 at 2.84 and 2 at 3.07 Å).", "Formation energy: −0.370 eV per atom, from bcc K (space group Im-3m), graphite (space group P6_3/mmc) and N₂ molecules.", "Magnetism: no moments.", "r²SCAN had relaxed the crystal to 22.57 Å³ per atom.", "Band gap (r²SCAN0): 8.02 eV, indirect, from the zone-boundary point k = (0, 0, 0.5) to Γ. The least direct gap is 8.26 eV, at a point near k = (0, 0, 0.27). On this structure r²SCAN's gap is 5.73 eV, and its least direct gap is 5.97 eV. Here k is in the reciprocal axes of the conventional cell."]}, "run_times": {"this_calculation": ["r²SCAN single point, 4 runs (6 atoms): from 4 s (72 k-points, spin-polarised) to 8 s (280 k-points) on 4 vCPUs, summing to 21 s.", "r²SCAN relaxation (6 atoms, 72 k-points, 5 steps): 4 s on 4 vCPUs (AMD EPYC).", "r²SCAN0 relaxation (6 atoms, 36 k-points, 5 steps): 16 s on 16 vCPUs (Intel Xeon).", "r²SCAN single point with band energies, 3 runs (6 atoms, 72 k-points): from 5 s (bands at 25 k-points) to 10 s (bands at 111 k-points) on 4 vCPUs (Intel Xeon), summing to 20 s.", "r²SCAN0 single point with band energies (6 atoms, 54 k-points, bands at 3 k-points): 6 s on 16 vCPUs (AMD EPYC).", "Together these used 8.9 vCPU-minutes."]}}